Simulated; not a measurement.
{"formula": "C8H28Cl8N4O2Sn", "space_group": "P-1", "property": "spin–orbit splittings at the band edges", "method": {"name": "r²SCAN with spin–orbit coupling", "program": "dft", "known_error": "In our tests on 11 semiconductors with no atom heavier than tellurium, r²SCAN's split-off energies were typically 5% under the measured ones (in Carrier and Wei, arXiv:cond-mat/0403409), while its gaps are usually too narrow, and its spin splittings have had only one test against measurement (Sakano et al., arXiv:1205.3005)."}, "notes": ["The bands, and so the gap, were made self-consistent with spin–orbit coupling, with no atom moved.", "The crystal has an inversion, which with time reversal keeps every level twofold, so no band's spins are split.", "Coordinates of k are in the reciprocal axes of the conventional cell.", "The remaining notes are on the crystal's structure and ground state.", "In a crystal of molecules, the gap in r²SCAN+rVV10 was typically 35 to 45% narrower than by G₀W₀ in our tests."], "values": {"r²SCAN_gap_without_the_coupling_eV": 3.64, "r²SCAN_gap_with_the_coupling_eV": 3.64, "valence_top_at": "zone-boundary point k = (0.5, 0, −0.5)", "conduction_bottom_at": "Γ", "valence_spin_splitting_meV": 0, "valence_spin_splitting_coefficient_α_eV_Å": 0, "conduction_spin_splitting_meV": 0, "conduction_spin_splitting_coefficient_α_eV_Å": 0}, "structure": {"cell": {"a": 6.899, "b": 7.24, "c": 11.872, "alpha": 94.05, "beta": 100.26, "gamma": 116.38}, "sites": [["N", "2i", 0.2239, 0.1121, 0.5756], ["N", "2i", 0.2961, 0.6218, 0.1601], ["H", "2i", 0.0328, 0.9003, 0.348], ["H", "2i", 0.0715, 0.926, 0.6958], ["H", "2i", 0.1204, 0.5941, 0.395], ["H", "2i", 0.1082, 0.5776, 0.6764], ["H", "2i", 0.0996, 0.3004, 0.4975], ["H", "2i", 0.1654, 0.546, 0.1998], ["H", "2i", 0.2416, 0.6791, 0.091], ["H", "2i", 0.2846, 0.0081, 0.5529], ["H", "2i", 0.3015, 0.2673, 0.4347], ["H", "2i", 0.3406, 0.5158, 0.1265], ["H", "2i", 0.3306, 0.3739, 0.7046], ["H", "2i", 0.4025, 0.1027, 0.8024], ["H", "2i", 0.4146, 0.8852, 0.2871], ["H", "2i", 0.4763, 0.6103, 0.3808], ["Sn", "1a", 0, 0, 0], ["C", "2i", 0.0232, 0.9898, 0.6218], ["C", "2i", 0.1553, 0.189, 0.4697], ["C", "2i", 0.4053, 0.2887, 0.6654], ["C", "2i", 0.4835, 0.7968, 0.2457], ["O", "2i", 0.0309, 0.5346, 0.3152], ["Cl", "2i", 0.1955, 0.3062, 0.9118], ["Cl", "2i", 0.1992, 0.8249, 0.9284], ["Cl", "2i", 0.2951, 0.1642, 0.1783], ["Cl", "2i", 0.3348, 0.7467, 0.5561]], "relaxed_in": "r²SCAN+rVV10", "starting_structure": "a measured one from the Crystallography Open Database"}, "ground_state": {"method": "r²SCAN+rVV10", "program": "dft", "energy_above_hull_meV_per_atom": 93, "magnetic_order": "none"}, "notes_on_the_results": {"notes": ["Without the coupling, neither edge is a threefold level that lies clear of the other bands, so no split-off energy is given.", "The remaining notes are on the crystal's structure and ground state.", "Its volume ends 5% smaller than in the measured structure from which it began. The calculation leaves out thermal and zero-point expansion."]}, "run_times": {"this_property": ["r²SCAN single point, 2 runs (51 atoms): 4 s (24 k-points) and 34 s (90 k-points) on 16 vCPUs.", "r²SCAN single point with band energies, 3 runs (51 atoms, 24 k-points): from 7 s (bands at 15 k-points) to 19 s (bands at 30 k-points) on 16 vCPUs, summing to 36 s.", "r²SCAN+SOC single point with band energies (51 atoms, 24 k-points, with a search for the band edges over many further k-points): 26 s on 16 vCPUs (Intel Xeon).", "Together these used 27 vCPU-minutes."]}}